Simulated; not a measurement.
{"material": "amorphous Ga₀.₈Sr₀.₂O₁.₄ on 4H-SiC", "family": "amorphous insulators on GaN and silicon carbide", "design": {"channel": "4H-SiC", "host": "Ga", "guest": "Sr", "share": 0.2, "nitrogen": 0}, "what": "one cell of amorphous Ga₀.₈Sr₀.₂O₁.₄", "formula": "Ga40Sr10O70", "method": "Quenched from the melt with the learned potential PET-MAD, which also gave the vibrations, and relaxed with its cell in r²SCAN (our DFT code). The gap with vibrations is from one snapshot, so its difference from the gap at rest is noisy. A gap is at Γ. It passes over one filled level for every 20 anions, and up to as many empty ones that are spread over fewer than ten atoms. The optical permittivity is from r²SCAN in VASP.", "check_against_measurements": {"summary": "Barriers for holes were compared with 18 photoemission values from three groups, mostly of simple oxides on GaN. A change of insulator within one group's values was 0.63 eV off, against 1.03 eV for predicting no change, but among the metal oxides alone it was hardly better than predicting no change. Barriers for electrons failed the same check (1.6 eV off, no better than no change), and oxynitrides, the interface's own dipole and the other properties are unchecked.", "properties": {"barrier for holes": {"bar": "missed, with an error in a change of 0.63 eV, where 0.5 was allowed and predicting no change gives 1.03", "least_change_taken_as_resolved": "0.65 eV"}}, "failed": {"barrier for electrons": "an error in a change of 1.63 eV, against a bar of 0.50 and 1.60 for predicting no change"}}, "known_limit": "Against 12 measured cases on GaN and SiC, ten of this method's conduction edges were within about 0.8 eV, as often high as low. MgO's was about 3 eV too low, and that of an oxide of Al and Ti 1.5 eV too high. So a change in the barrier for electrons between insulators was no better than predicting none.", "caveats": ["By our own rule, a cell is partly crystallised if its cations' strongest Bragg peak is over half a perfect crystal's. Glassy ones have 0.15 to 0.4 of it, and some lie between.", "The hybrid's gaps of these glasses can miss those of real films by about 2 eV either way. Silica's is 9.9 eV against a measured 8.9 (Afanas'ev and Stesmans, 2000), and MgO's barriers on GaN are 2.3 eV for holes and 0.1 for electrons, against a measured 1.2 and 2.8 (Supardan and colleagues, 2019)."], "quench_ps": 15.0, "partly_crystallised": false, "density_g_cm3": 4.699, "optical_permittivity_zz": 3.208, "gap_ev": {"r2scan": 2.877, "hse06": 3.989, "dielectric_dependent_pbe0": 5.322, "dielectric_dependent_pbe0_with_vibrations": 5.207}, "cations": {"Ga": {"anions_around": 4.175, "median_bond_angstrom": 1.86}, "Sr": {"anions_around": 6.3, "median_bond_angstrom": 2.563}}, "largest_force_left_ev_angstrom": 0.042, "structure_from_learned_potential": {"lattice_angstrom": [[11.926, 0.0, 0.0], [0.0, 11.926, 0.0], [0.0, 0.0, 11.926]], "sites_fractional": [["O", 0.2943, 0.8673, 0.9417], ["Ga", 0.237, 0.9041, 0.3303], ["O", 0.3557, 0.4272, 0.2682], ["O", 0.5422, 0.2661, 0.1646], ["Ga", 0.6913, 0.9634, 0.9777], ["O", 0.168, 0.7631, 0.0778], ["Ga", 0.9625, 0.1508, 0.1211], ["Sr", 0.3146, 0.4248, 0.4721], ["O", 0.609, 0.1901, 0.6619], ["Ga", 0.3115, 0.4354, 0.942], ["O", 0.9191, 0.4008, 0.2276], ["O", 0.8452, 0.9836, 0.722], ["O", 0.6794, 0.7613, 0.2491], ["Sr", 0.481, 0.7109, 0.5403], ["O", 0.1689, 0.2659, 0.4176], ["O", 0.7014, 0.1005, 0.9075], ["O", 0.2083, 0.1062, 0.9244], ["O", 0.7283, 0.3165, 0.3578], ["Ga", 0.6482, 0.3968, 0.4677], ["Ga", 0.1143, 0.3837, 0.7551], ["O", 0.7125, 0.3419, 0.8457], ["O", 0.8576, 0.2102, 0.7436], ["O", 0.4323, 0.0691, 0.0384], ["O", 0.3625, 0.2722, 0.6286], ["O", 0.4271, 0.987, 0.81], ["Ga", 0.8721, 0.3893, 0.0784], ["Ga", 0.4937, 0.2185, 0.5635], ["Sr", 0.6266, 0.9892, 0.7207], ["Ga", 0.2619, 0.6152, 0.7174], ["Ga", 0.8334, 0.1833, 0.8994], ["O", 0.0044, 0.4877, 0.737], ["Ga", 0.3362, 0.0199, 0.9287], ["O", 0.9513, 0.3779, 0.4619], ["Ga", 0.7256, 0.4875, 0.8967], ["Ga", 0.5482, 0.6422, 0.0233], ["O", 0.0579, 0.6514, 0.933], ["O", 0.792, 0.5868, 0.2212], ["Ga", 0.9375, 0.0917, 0.6658], ["O", 0.4594, 0.7401, 0.7467], ["Ga", 0.9332, 0.5446, 0.2792], ["O", 0.1837, 0.7395, 0.7636], ["O", 0.594, 0.5777, 0.8835], ["O", 0.2392, 0.5162, 0.0581], ["Ga", 0.9443, 0.8963, 0.0339], ["O", 0.4514, 0.7595, 0.0138], ["Ga", 0.3958, 0.2999, 0.1897], ["O", 0.1611, 0.0374, 0.3611], ["Ga", 0.7226, 0.8759, 0.4773], ["O", 0.9301, 0.7761, 0.1378], ["Ga", 0.1818, 0.1739, 0.2926], ["Ga", 0.736, 0.6448, 0.3682], ["O", 0.3328, 0.1683, 0.2486], ["O", 0.7367, 0.9694, 0.3528], ["O", 0.7271, 0.7834, 0.7233], ["O", 0.7275, 0.399, 0.5989], ["Ga", 0.1571, 0.7796, 0.9125], ["Ga", 0.3835, 0.3919, 0.7172], ["O", 0.1026, 0.2694, 0.6557], ["O", 0.3273, 0.3038, 0.049], ["O", 0.0795, 0.0364, 0.7136], ["O", 0.8934, 0.6165, 0.4067], ["O", 0.1135, 0.2041, 0.1431], ["Ga", 0.8811, 0.3063, 0.3458], ["Sr", 0.5443, 0.237, 0.9592], ["O", 0.2394, 0.4575, 0.6943], ["O", 0.1098, 0.8123, 0.3326], ["O", 0.4184, 0.0997, 0.5054], ["Sr", 0.6923, 0.1517, 0.2463], ["Sr", 0.9517, 0.9892, 0.3622], ["O", 0.685, 0.7288, 0.4828], ["Ga", 0.4489, 0.837, 0.8675], ["Ga", 0.4798, 0.5914, 0.7849], ["Ga", 0.6412, 0.9078, 0.2476], ["O", 0.9673, 0.1321, 0.5203], ["O", 0.6672, 0.9891, 0.123], ["O", 0.3347, 0.6909, 0.2222], ["O", 0.8158, 0.8698, 0.9539], ["Sr", 0.2326, 0.1161, 0.5898], ["O", 0.5111, 0.3313, 0.4615], ["O", 0.8169, 0.6055, 0.8498], ["Ga", 0.4044, 0.0431, 0.1849], ["Ga", 0.8622, 0.8374, 0.674], ["O", 0.0535, 0.8983, 0.9235], ["Ga", 0.7239, 0.2861, 0.7005], ["Ga", 0.4631, 0.9715, 0.4433], ["O", 0.2784, 0.6417, 0.5657], ["O", 0.6066, 0.8661, 0.892], ["O", 0.7358, 0.4493, 0.0441], ["Sr", 0.1239, 0.7691, 0.5635], ["O", 0.0576, 0.5901, 0.1986], ["O", 0.1785, 0.3497, 0.8953], ["O", 0.8716, 0.8759, 0.5226], ["O", 0.5781, 0.9169, 0.5303], ["O", 0.9755, 0.1279, 0.9419], ["O", 0.3379, 0.8777, 0.4453], ["O", 0.955, 0.9999, 0.1429], ["O", 0.4264, 0.3669, 0.8597], ["Ga", 0.0758, 0.0406, 0.8646], ["Ga", 0.0766, 0.7443, 0.2], ["Ga", 0.087, 0.5451, 0.0459], ["Ga", 0.3218, 0.7906, 0.1023], ["O", 0.9893, 0.4397, 0.0006], ["O", 0.4808, 0.529, 0.0967], ["O", 0.6936, 0.6984, 0.023], ["O", 0.5103, 0.9897, 0.2906], ["O", 0.3389, 0.5741, 0.8547], ["O", 0.9608, 0.7171, 0.6895], ["O", 0.8405, 0.2366, 0.0573], ["Ga", 0.1916, 0.239, 0.0087], ["Ga", 0.786, 0.7174, 0.1413], ["O", 0.3057, 0.9231, 0.1907], ["O", 0.9098, 0.1734, 0.2749], ["Ga", 0.344, 0.5495, 0.1733], ["Ga", 0.7297, 0.7506, 0.8728], ["Ga", 0.9698, 0.617, 0.8122], ["Ga", 0.0426, 0.2688, 0.5149], ["Sr", 0.6251, 0.4473, 0.2127], ["Sr", 0.8717, 0.5366, 0.5886], ["O", 0.6311, 0.533, 0.398], ["O", 0.4712, 0.5077, 0.6565]]}, "structure_after_r2scan": {"lattice_angstrom": [[11.768, 0.039, 0.083], [0.039, 12.177, -0.016], [0.083, -0.016, 11.8]], "sites_fractional": [["O", 0.2968, 0.8694, 0.9391], ["Ga", 0.2339, 0.9076, 0.3293], ["O", 0.3539, 0.4249, 0.2683], ["O", 0.5429, 0.2668, 0.1658], ["Ga", 0.6892, 0.9662, 0.9783], ["O", 0.171, 0.7638, 0.0793], ["Ga", 0.9599, 0.1497, 0.1199], ["Sr", 0.3114, 0.4232, 0.4728], ["O", 0.6151, 0.19, 0.6576], ["Ga", 0.311, 0.4329, 0.9423], ["O", 0.9193, 0.4023, 0.2236], ["O", 0.8481, 0.9839, 0.7227], ["O", 0.6776, 0.7662, 0.2518], ["Sr", 0.4827, 0.7048, 0.5392], ["O", 0.1682, 0.2631, 0.4163], ["O", 0.7008, 0.1002, 0.907], ["O", 0.2116, 0.1053, 0.9227], ["O", 0.7267, 0.3215, 0.3569], ["Ga", 0.6461, 0.4001, 0.4703], ["Ga", 0.1134, 0.3843, 0.7539], ["O", 0.7118, 0.3449, 0.8444], ["O", 0.859, 0.2095, 0.744], ["O", 0.4358, 0.0684, 0.0357], ["O", 0.3634, 0.272, 0.6311], ["O", 0.4285, 0.9827, 0.8028], ["Ga", 0.873, 0.3895, 0.0728], ["Ga", 0.4956, 0.2185, 0.5631], ["Sr", 0.626, 0.9913, 0.7186], ["Ga", 0.2568, 0.6105, 0.7159], ["Ga", 0.8341, 0.1812, 0.8999], ["O", 0.0081, 0.4932, 0.7357], ["Ga", 0.3403, 0.0181, 0.9257], ["O", 0.9496, 0.3772, 0.4608], ["Ga", 0.726, 0.4888, 0.8937], ["Ga", 0.5477, 0.6384, 0.0232], ["O", 0.0575, 0.6555, 0.9351], ["O", 0.7887, 0.5893, 0.2205], ["Ga", 0.9394, 0.0916, 0.6671], ["O", 0.4622, 0.736, 0.7467], ["Ga", 0.9313, 0.5427, 0.277], ["O", 0.1884, 0.7387, 0.7645], ["O", 0.5921, 0.5746, 0.8828], ["O", 0.2383, 0.5139, 0.0594], ["Ga", 0.9434, 0.8976, 0.0367], ["O", 0.4495, 0.753, 0.0124], ["Ga", 0.3938, 0.2978, 0.1909], ["O", 0.1585, 0.039, 0.3573], ["Ga", 0.724, 0.8689, 0.4781], ["O", 0.9287, 0.7792, 0.141], ["Ga", 0.179, 0.1731, 0.29], ["Ga", 0.7342, 0.6416, 0.3693], ["O", 0.3326, 0.166, 0.2465], ["O", 0.7356, 0.9688, 0.3584], ["O", 0.7289, 0.7883, 0.7246], ["O", 0.7278, 0.4012, 0.6004], ["Ga", 0.1597, 0.7805, 0.9135], ["Ga", 0.3863, 0.3925, 0.7159], ["O", 0.0991, 0.2707, 0.6561], ["O", 0.327, 0.3029, 0.0488], ["O", 0.0832, 0.0368, 0.7129], ["O", 0.8924, 0.6113, 0.4071], ["O", 0.1121, 0.2026, 0.1408], ["Ga", 0.8809, 0.3089, 0.3423], ["Sr", 0.5475, 0.2406, 0.9596], ["O", 0.2398, 0.4556, 0.6901], ["O", 0.1082, 0.8156, 0.3325], ["O", 0.4245, 0.0982, 0.5087], ["Sr", 0.6834, 0.1525, 0.26], ["Sr", 0.9497, 0.9912, 0.3621], ["O", 0.6913, 0.7239, 0.4888], ["Ga", 0.4475, 0.835, 0.8646], ["Ga", 0.4775, 0.5904, 0.7844], ["Ga", 0.6433, 0.9109, 0.2489], ["O", 0.9673, 0.1326, 0.5202], ["O", 0.6702, 0.9945, 0.1261], ["O", 0.3343, 0.6858, 0.2262], ["O", 0.8143, 0.8701, 0.957], ["Sr", 0.2326, 0.1201, 0.588], ["O", 0.5107, 0.3298, 0.4604], ["O", 0.8155, 0.6063, 0.844], ["Ga", 0.4053, 0.0415, 0.1833], ["Ga", 0.8666, 0.8397, 0.6757], ["O", 0.0555, 0.8983, 0.9247], ["Ga", 0.726, 0.2875, 0.6997], ["Ga", 0.4609, 0.9687, 0.4473], ["O", 0.2775, 0.6387, 0.5638], ["O", 0.6043, 0.8688, 0.8952], ["O", 0.7358, 0.4518, 0.0427], ["Sr", 0.1323, 0.7757, 0.5627], ["O", 0.0565, 0.5931, 0.1979], ["O", 0.1793, 0.3469, 0.8933], ["O", 0.8747, 0.8736, 0.5219], ["O", 0.5751, 0.9068, 0.5305], ["O", 0.9757, 0.1233, 0.9424], ["O", 0.3297, 0.8836, 0.4499], ["O", 0.9531, 0.0019, 0.144], ["O", 0.4296, 0.3685, 0.8593], ["Ga", 0.0794, 0.0372, 0.8658], ["Ga", 0.0753, 0.7442, 0.2015], ["Ga", 0.0861, 0.5478, 0.0445], ["Ga", 0.3252, 0.7862, 0.1075], ["O", 0.9891, 0.4458, 0.9945], ["O", 0.4808, 0.5269, 0.0971], ["O", 0.6929, 0.6974, 0.0225], ["O", 0.5092, 0.9909, 0.293], ["O", 0.3341, 0.5698, 0.8533], ["O", 0.9651, 0.7203, 0.6906], ["O", 0.8417, 0.2401, 0.0541], ["Ga", 0.193, 0.2372, 0.0053], ["Ga", 0.784, 0.7191, 0.142], ["O", 0.3106, 0.9198, 0.1906], ["O", 0.9066, 0.1754, 0.2745], ["Ga", 0.3424, 0.5469, 0.1751], ["Ga", 0.7289, 0.7545, 0.8743], ["Ga", 0.9717, 0.6202, 0.8126], ["Ga", 0.0388, 0.2686, 0.5148], ["Sr", 0.6237, 0.4448, 0.2141], ["Sr", 0.8669, 0.544, 0.5933], ["O", 0.6257, 0.5344, 0.4013], ["O", 0.4734, 0.507, 0.6546]]}, "run_times": ["r²SCAN and HSE06 on the channel's crystal in our DFT code (8 atoms): 8 s on 16 vCPUs (Intel Xeon).", "melt, quench and vibrations of the glass with PET-MAD, 6 runs (120 atoms): 3,420 to 3,560 s each on 4 vCPUs (AMD EPYC).", "r²SCAN relaxation of the glass in our DFT code, 6 runs (120 atoms): 211 to 1,237 s each on 16 vCPUs (AMD EPYC).", "levels of the glass in our DFT code, once with HSE06 and twice with dielectric-dependent PBE0, 6 runs (120 atoms): 498 to 1,607 s each on 16 vCPUs (AMD EPYC, Intel Xeon).", "melt and quench of the insulator on the channel with PET-MAD, 10 runs (288 atoms): 855 to 1,769 s each on 16 vCPUs (AMD EPYC, Intel Xeon).", "r²SCAN relaxation of the stack in our DFT code, 10 runs (384 atoms): 223 to 893 s each on 16 vCPUs (AMD EPYC, Intel Xeon)."]}